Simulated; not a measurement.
{"formula": "Hf2BTe", "space_group": "R-3m", "property": "optical response and colour of a metal", "method": {"name": "r²SCAN", "program": "dft", "known_error": "In our tests on 21 metals, its reflectance near 633 nm missed the measured one by 4 percentage points in the median, but by 19 to 28 in copper, TiN and AuAl₂, and in an earlier test by 38 in VN."}, "notes": ["The spectrum is that of independent particles, without local fields or spin–orbit coupling. The free electrons' damping isn't calculated, but taken as 0.1 eV. The transitions between bands are smeared by 0.1 eV, and their lifetimes, which would smooth peaks and dips, are left out.", "A reflectance is a flat surface's at normal incidence, and the colour is that of its mirror reflection in daylight. They and ε are means over polarisations. The film is free-standing and has that mean ε, and the sunlight is AM1.5G. The sphere is far smaller than the wavelength, and a value for a range is a mean over photon energy. The dip is the lowest clear local minimum from 390 to 750 nm, and its place is only rough.", "The lowest plasmon is taken as the first energy at which ε₁ rises through zero with an ε₂ under 2, or under 5 if that zero is sharp. The strongest peak of energy loss can lie far higher. Over 8 eV ε₁ often grazes zero, so the plasmon can be many eV wide, and another zero could have counted. Its energy hasn't been tested against measurement."], "structure": {"cell": {"a": 3.626, "c": 19.934}, "sites": [["Hf", "6c", 0, 0, 0.2732], ["B", "3a", 0, 0, 0], ["Te", "3b", 0, 0, 0.5]], "relaxed_in": "r²SCAN", "starting_structure": "a calculated one from the Alexandria database"}, "values": {"unscreened_plasma_energy_of_free_electrons_eV": 4.19, "least_unscreened_plasma_energy_over_polarisations_eV": 1.61, "polarisation_of_plasmon_and_onset": "across c", "lowest_plasmon_eV": 18.49, "interband_onset_eV": null, "reflectance_percent": {"450 nm": 39, "550 nm": 35, "633 nm": 42, "650 nm": 43}, "permittivity_at_633_nm": {"ε1": 7.2, "ε2": 13}, "dip_in_reflectance": {"wavelength_nm": 550, "reflectance_percent": 35}, "interband_ε2": {"0.5 eV": 5.7, "0.75 eV": 7.1, "1 eV": 8.2, "1.25 eV": 8.8, "1.5 eV": 10, "2 eV": 12, "3 eV": 13, "5 eV": 11}, "colour_CIELAB": {"L*": 67, "a*": 5, "b*": -3, "C*": 6}, "sunlight_absorbed_by_an_opaque_piece_percent": 54, "daylight_through_a_10_nm_film_percent": 37, "width_of_hyperbolic_range_eV": 0.54, "absorption_of_a_small_sphere_in_water_um2_per_um3": {"400 to 700 nm": 13, "700 to 1350 nm": 8.0}, "mean_interband_ε2_from_800_to_2500_nm": 8.2}, "ground_state": {"method": "r²SCAN", "program": "dft", "energy_above_hull_meV_per_atom": 66, "magnetic_order": "none"}, "notes_on_the_results": {"notes": ["The free electrons' plasma energy is 4.19 eV (5.0 across c and 1.6 along c). The plasmon is given for light polarised across c, where the crystal conducts best. That polarisation's ε₁ first rises through zero at 1.37 eV, but with an ε₂ of 9.9 that is too damped to count as a plasmon. The lowest zero that is sharp, or has little loss, is the plasmon at 18.49 eV.", "Up to 8 eV, the mean ε₂ of the transitions between bands has local peaks of 13 at 1.9 eV, 14 at 2.7 eV and 13 at 4.1 eV. For light polarised across c, the ε₂ of the transitions between bands is already over 1 at 0.3 eV, the lowest energy that is looked at, so no onset is given. A clear window, in which it stays under 1 just above the plasmon, is looked for only where the plasmon lies under 5 eV.", "At 633 nm, depending on the polarisation, it reflects 40% across c and 48% along c, a contrast of 9 points by the unrounded values.", "Between 0.5 and 5 eV, a small sphere of it in water absorbs with its most prominent peak at 2.08 eV, where its cross-section for each volume is 14 μm² per μm³ and ε is 2.2 + 8.4i for the polarisation that absorbs most. By 5 eV that cross-section has risen further, to 37. The sphere's plasmon needs ε₁ near −3.5 and a small ε₂.", "From 0.38 eV to 0.92 eV the crystal is hyperbolic: ε₁ is negative for one polarisation and positive for another, and in both larger in size than ε₂. The loss matters least at 0.44 eV, where ε is −100 + 33i across c and 9.1 + 2.9i along c. Its lower end is set by the positive ε₁, and just beyond it ε is 3.8 + 4.8i along c. Its upper end is set by the negative ε₁, and just beyond it ε is −13 + 13i across c.", "The remaining notes are on the crystal's structure and ground state.", "The crystal lies 66 meV per atom above another structure of this formula, one from our own calculations in space group P6_3/mmc."]}, "run_times": {"this_property": ["r²SCAN single point with independent-particle optics (4 atoms, 864 k-points, 69 bands, k·p interpolation between the k-points): 21 s on 4 vCPUs (AMD EPYC)."]}}